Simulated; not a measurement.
{"formula": "ScZrP2", "space_group": "R-3m", "property": "relaxed structure and formation energy", "method": {"name": "r²SCAN", "program": "dft", "known_error": "On compounds other than oxides and halides in our tests, it missed measured formation enthalpies by 0.06 eV per atom and volumes by 1.6% on average. Its competing phases and elements may have used any of our builds. Put on one zero, their energies agreed within 0.13 meV per atom in nine of ten, but about one magnetic run in fifty ended in another state."}, "notes": ["A learned potential took the relaxation's first steps, and DFT finished it. No distortion of lower symmetry was looked for, except any that an order of spins or orbitals brings, so the crystal may be unstable against one.", "The hull is built from a list of measured and predicted phases of these elements, in the same method. Most of those were relaxed by a learned potential and then loosely by DFT, which in a few left the potential's cell as it was.", "In our tests the cohesive energies of 22 transition metals missed by 0.4 eV per atom on average, and a compound carries its elements' errors in proportion.", "The states at the Fermi level are averaged over about 0.1 eV.", "The formation energy is relative to hcp Sc (ferromagnetic in r²SCAN, unlike the real metal; the moments lower that metal by about 40 meV per Sc atom), ω-Zr (lower in r²SCAN than its usual form) and black P (measured enthalpies usually start from red P or else from white P, which lies higher).", "Our list of phases has no other structure of this formula, so none was compared."], "values": {"formation_energy_eV_per_atom": -1.629, "energy_above_hull_meV_per_atom": 7, "cohesive_energy_eV_per_atom": 5.75, "band_gap_eV": 0.0, "states_at_fermi_level_per_eV_per_atom": 0.38, "unenhanced_sommerfeld_coefficient_mJ_per_K2_per_mol_of_atoms": 0.91, "density_g_per_cm3": 4.43, "volume_Å3_per_atom": 18.58, "magnetic_order": "none", "dimensions_of_bonding": 3, "is_polar": false, "nearest_neighbours_Å": {"Sc–P": 2.64, "Zr–P": 2.65}, "neighbours": {"Sc": "6 P at 2.64 Å [ScP₆ octahedron]", "Zr": "6 P at 2.65 Å, 6 Zr at 3.74 Å and 6 Sc at 3.75 Å [ZrP₆ octahedron]", "P": "3 Sc at 2.64 Å and 3 Zr at 2.65 Å"}, "shortest_distances_of_other_pairs_Å": {"Sc–Sc": 3.74}, "lowest_mixture_of_other_formulas": [{"formula": "Sc2ZrP3", "space_group": "Pnma", "share_of_atoms": 0.75, "formation_energy_eV_per_atom": -1.663, "structure_is_from": "Alexandria"}, {"formula": "ZrP", "space_group": "P6_3/mmc", "share_of_atoms": 0.25, "formation_energy_eV_per_atom": -1.557, "structure_is_from": "the Materials Project"}], "energy_above_that_mixture_meV_per_atom": 7}, "structure": {"cell": {"a": 3.739, "c": 18.416}, "sites": [["Sc", "3a", 0, 0, 0], ["Zr", "3b", 0, 0, 0.5], ["P", "6c", 0, 0, 0.2504]], "relaxed_in": "r²SCAN", "before_relaxation": {"source": "a calculated one from the Alexandria database", "space_group": "R-3m", "cell": {"a": 3.738, "c": 18.438}, "sites": [["Sc", "3a", 0, 0, 0], ["Zr", "3b", 0, 0, 0.5], ["P", "6c", 0, 0, 0.2508]]}}, "notes_on_the_results": {"notes": ["Through its 6 P, Sc shares edges with 6 Sc and 6 Zr, and corners with 6 Zr. Through its 6 P, Zr shares edges with 6 Sc and 6 Zr, and corners with 6 Sc.", "The relaxed crystal is itself among the listed phases, one from Alexandria.", "No lower state came from starting with parallel or opposed spins."]}, "run_times": {"relaxation_and_ground_state": ["The learned potential PET-MAD, first guess at the structure, which DFT may not use (4 atoms): 10 s on 4 vCPUs (AMD EPYC).", "r²SCAN single point, 7 runs: from 5 s (4 atoms, 500 k-points, light settings) to 16 s (4 atoms, 500 k-points, spin-polarised, light settings) on 4 vCPUs (Intel Xeon), summing to 66 s.", "r²SCAN single point, 2 runs (8 atoms, spin-polarised, light settings): 4 s (250 k-points) and 11 s (256 k-points) on 16 vCPUs.", "r²SCAN relaxation (4 atoms, 500 k-points, 5 steps): 11 s on 4 vCPUs (Intel Xeon).", "r²SCAN relaxation (4 atoms, 2,916 k-points, 4 steps): 12 s on 16 vCPUs (Intel Xeon).", "r²SCAN single point with band energies (4 atoms, 784 k-points, bands at 300 k-points): 11 s on 4 vCPUs (Intel Xeon).", "Together these used 14 vCPU-minutes."]}}